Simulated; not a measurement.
{"material": "amorphous SiO₂/largely crystalline HfO₂ with an oxide layer of 75% Nb and 25% Ca", "family": "dipole layers between amorphous silica and largely crystalline hafnia", "design": {"dopant": "Ca", "codopant": "Nb", "share": 75}, "added_cations_1e14_per_cm2": {"Ca": 1.81, "Nb": 5.44}, "method": "Learned potentials made this structure. NEP89 quenched the two films, and PET-MAD relaxed them, and then, with every mass set to 25 u, melted the middle of the stack at 5000 K, held it at 3200 K for 4.5 ps, cooled it to 1400 K in 9 ps and then to 100 K, and relaxed it. r²SCAN at 500 eV (PAW, Γ point, dipole correction) then relaxed it for up to 12 steps, towards 0.12 eV/Å. Atoms tagged 0 stayed where the potentials put them, and those tagged 2 moved as one body. The undoped stacks' and crystalline oxides' values were calculated beforehand in the DFT code, with the same PAW files. A threshold shift is the vacuum step of a blank, which is the same stack with a layer of HfO₂, less this stack's.", "check_against_measurements": "This method missed its check: for six elements, differences between mean shifts were 0.32 V off, where 0.25 was allowed and predicting no change gives 0.44. That supports a large change's direction, and not its size. The other quantities are unchecked. No measured shift was compared for Ca. No measured shift was compared for Nb.", "limits": "There is no silicon channel, gate metal or fixed charge, and the layer was put at the interface by hand. The potentials have no explicit long-range electrostatics. PET-MAD's energies favour large dipoles more than r²SCAN's do, so it probably exaggerates differences between layers. The slab's free faces can set its gap. The melt's height is fixed by an assumed volume for each oxide, which the added thickness mostly repeats.", "note": "This is one small glass. Its step scatters from glass to glass by 0.6 to 1.2 V, depending on the layer, so only the mean of many is a prediction. A state's shares are as the DFT code divides it among the atoms, and another division would give other shares.", "zero_of_the_shifts": "The blank only adds HfO₂ to HfO₂, which should shift nothing, yet its vacuum step lies 0.26 ± 0.05 V from that of the stack with no layer, for an unknown cause. So the zero of these shifts is unsure by about that much, and those from the blank were mostly more negative than the measured ones.", "threshold_shift_of_all_cells_V": {"mean": -0.289, "standard_error": 0.073, "cells": 126, "mean_from_the_stack_with_no_layer": -0.029}, "r2SCAN": {"vacuum_step_hafnia_less_silica_eV": -1.036, "slab_gap_eV": 3.037, "highest_filled_state_shares": {"O": 0.95, "Si": 0.03, "Hf": 0.0, "Nb": 0.01, "Ca": 0.01}, "lowest_empty_state_shares": {"O": 0.31, "Si": 0.01, "Hf": 0.01, "Nb": 0.66, "Ca": 0.0}, "threshold_shift_V": -0.548, "largest_force_left_eV_per_angstrom": 0.117, "dopants": {"Ca": {"effective_coordination_number": 4.18, "oxygen_bond_angstrom": 2.302, "share_of_its_oxygens_on_Si": 0.62, "share_of_its_oxygens_on_Hf": 0.0}, "Nb": {"effective_coordination_number": 4.83, "oxygen_bond_angstrom": 1.932, "share_of_its_oxygens_on_Si": 0.33, "share_of_its_oxygens_on_Hf": 0.42}}, "Si_O_Si_bridges": 42, "oxygens_on_one_Si": 12, "O_O_bonds": 0}, "structure_from_the_learned_potentials": {"cell_angstrom": [10.5, 10.5, 30.0], "elements": "O O Si O O O O Si O O O Si O O O Si O Si Si O O O O O O O Si O Si Si O O O Si O O Si O Si O Si O O O O Si O O Si O Si O O O O Si O O Si O O Si Si O O Si Si O Si Si O O O Hf O Hf O Hf Hf Hf Hf Hf O O O O O Hf O O O O O O O Hf O Hf O Hf O Hf O O Hf O Hf O Hf O O O Hf O O O O Hf O O O O O Hf O Hf Hf O O O Hf O Hf O O O O Hf O Hf O O O O O Nb O O O Nb Nb Nb O O Ca O O O O O O Nb O O O O O Ca Nb", "tags": "0111011001111001111101001101100101010000011001100000110001111011000011011112221212222212111212112221222111221211112221221212112112111111222221211111111111111111111111111", "positions_angstrom": [[8.967, 6.445, 8.508], [7.237, 0.543, 9.959], [0.609, 6.049, 17.164], [5.06, 6.625, 10.125], [9.405, 0.626, 8.395], [0.151, 8.117, 13.949], [9.497, 4.752, 10.674], [9.169, 3.607, 6.64], [5.308, 5.463, 5.681], [3.33, 2.29, 12.524], [7.276, 8.583, 12.888], [7.613, 7.141, 12.17], [0.775, 5.289, 12.676], [7.286, 8.563, 8.272], [1.901, 3.538, 7.922], [10.053, 1.331, 12.513], [10.032, 2.962, 12.47], [2.01, 4.34, 9.32], [8.833, 0.122, 9.809], [3.067, 9.476, 10.159], [4.008, 9.13, 7.761], [3.603, 4.676, 9.411], [6.119, 5.39, 8.113], [0.86, 5.498, 9.182], [6.439, 10.137, 14.868], [4.111, 0.018, 16.69], [3.455, 10.267, 8.757], [4.311, 4.746, 11.956], [3.88, 9.227, 11.579], [6.698, 5.622, 6.562], [3.082, 10.198, 5.599], [9.527, 0.821, 11.059], [2.336, 0.606, 7.933], [6.826, 8.615, 14.468], [7.866, 4.524, 6.214], [9.138, 0.779, 13.704], [9.377, 0.523, 6.768], [7.292, 7.122, 6.206], [1.704, 3.716, 6.319], [3.676, 7.601, 5.466], [1.979, 0.696, 6.338], [5.337, 9.989, 11.385], [6.265, 6.259, 12.433], [3.804, 6.419, 7.646], [4.608, 0.813, 9.279], [2.571, 0.991, 13.169], [6.564, 5.52, 15.467], [8.884, 2.026, 6.315], [8.414, 7.812, 9.183], [9.402, 3.874, 8.225], [4.685, 5.792, 8.837], [0.396, 0.261, 6.19], [1.454, 3.614, 10.679], [1.088, 0.878, 12.603], [2.661, 4.949, 5.756], [9.754, 5.168, 9.13], [0.123, 4.007, 5.957], [0.137, 4.535, 17.497], [4.658, 3.198, 12.381], [5.651, 2.187, 11.413], [7.749, 7.294, 10.572], [7.172, 8.71, 6.638], [0.209, 4.173, 11.636], [3.243, 10.07, 12.792], [8.358, 9.813, 6.269], [4.127, 9.036, 6.145], [3.829, 6.07, 6.063], [2.122, 2.226, 5.762], [4.842, 6.3, 11.705], [5.715, 0.787, 10.47], [5.762, 9.239, 5.972], [9.31, 9.049, 9.726], [2.432, 1.435, 18.419], [7.344, 3.305, 19.051], [9.081, 2.272, 18.798], [3.824, 9.421, 23.0], [0.322, 5.54, 24.48], [2.071, 1.584, 24.103], [3.967, 8.394, 19.247], [7.319, 4.177, 23.01], [5.372, 5.682, 20.481], [2.072, 6.836, 24.108], [9.062, 5.587, 22.528], [7.324, 7.985, 24.534], [9.06, 0.336, 22.516], [0.322, 7.982, 24.53], [2.084, 9.273, 19.09], [0.322, 4.174, 23.005], [7.336, 9.754, 20.743], [3.921, 1.664, 20.453], [0.651, 1.782, 16.667], [5.575, 8.306, 22.719], [4.174, 5.276, 15.749], [2.071, 5.586, 22.524], [0.442, 6.899, 20.676], [0.192, 8.292, 19.25], [7.319, 2.732, 24.532], [7.321, 9.423, 23.0], [9.068, 3.06, 22.716], [9.174, 5.703, 20.468], [9.071, 8.306, 22.716], [0.321, 9.422, 23.001], [7.316, 0.29, 24.474], [0.53, 1.626, 20.208], [7.348, 8.669, 18.903], [0.32, 9.682, 20.889], [9.067, 1.586, 24.102], [5.57, 3.06, 22.718], [2.145, 0.398, 20.352], [5.573, 5.589, 22.526], [3.909, 9.675, 20.907], [9.284, 9.798, 18.863], [0.545, 2.78, 18.362], [6.739, 7.062, 17.442], [3.823, 0.287, 24.473], [2.073, 3.057, 22.713], [0.322, 2.73, 24.525], [9.177, 0.694, 20.323], [5.569, 0.337, 22.514], [3.822, 7.981, 24.53], [7.309, 4.621, 20.859], [2.072, 8.307, 22.716], [5.885, 7.472, 19.828], [5.573, 6.836, 24.112], [7.352, 1.825, 20.59], [3.918, 3.019, 18.944], [5.57, 1.583, 24.103], [9.185, 5.398, 15.328], [5.472, 4.384, 18.967], [0.314, 0.289, 24.472], [5.698, 0.603, 20.408], [0.222, 4.384, 20.795], [1.951, 5.51, 20.299], [7.174, 3.91, 16.997], [3.771, 4.355, 20.885], [7.384, 9.912, 17.237], [7.318, 5.54, 24.49], [9.07, 6.837, 24.112], [3.818, 2.729, 24.532], [3.822, 4.173, 23.007], [2.069, 0.334, 22.52], [1.19, 9.632, 16.417], [3.822, 5.539, 24.482], [3.551, 6.789, 20.351], [4.042, 7.64, 17.4], [10.401, 6.374, 14.041], [5.478, 9.786, 18.828], [8.412, 5.073, 18.676], [5.885, 1.76, 18.505], [5.913, 0.461, 16.842], [5.575, 3.756, 15.753], [8.103, 5.757, 16.763], [1.513, 6.629, 18.42], [4.296, 3.045, 16.878], [9.614, 9.6, 15.376], [8.01, 7.956, 15.319], [1.114, 6.202, 15.646], [9.766, 7.041, 17.411], [5.344, 7.881, 14.684], [3.97, 7.659, 12.065], [8.838, 6.402, 12.861], [5.122, 6.792, 16.164], [2.588, 1.183, 14.76], [8.719, 7.513, 19.812], [2.191, 3.991, 18.928], [5.485, 3.262, 13.792], [6.411, 1.928, 15.757], [6.987, 1.335, 13.61], [2.159, 0.608, 16.525]]}, "structure_after_r2SCAN": {"cell_angstrom": [10.5, 10.5, 30.0], "elements": "O O Si O O O O Si O O O Si O O O Si O Si Si O O O O O O O Si O Si Si O O O Si O O Si O Si O Si O O O O Si O O Si O Si O O O O Si O O Si O O Si Si O O Si Si O Si Si O O O Hf O Hf O Hf Hf Hf Hf Hf O O O O O Hf O O O O O O O Hf O Hf O Hf O Hf O O Hf O Hf O Hf O O O Hf O O O O Hf O O O O O Hf O Hf Hf O O O Hf O Hf O O O O Hf O Hf O O O O O Nb O O O Nb Nb Nb O O Ca O O O O O O Nb O O O O O Ca Nb", "tags": "0111011001111001111101001101100101010000011001100000110001111011000011011112221212222212111212112221222111221211112221221212112112111111222221211111111111111111111111111", "positions_angstrom": [[8.967, 6.445, 8.508], [7.252, 0.513, 9.959], [0.813, 5.963, 17.054], [5.083, 6.615, 10.123], [9.405, 0.626, 8.395], [0.307, 8.167, 13.85], [9.504, 4.74, 10.67], [9.169, 3.607, 6.64], [5.308, 5.463, 5.681], [3.386, 2.269, 12.551], [7.321, 8.631, 12.763], [7.651, 7.149, 12.139], [0.838, 5.32, 12.598], [7.286, 8.563, 8.272], [1.901, 3.538, 7.922], [10.113, 1.341, 12.487], [10.079, 2.972, 12.472], [2.01, 4.34, 9.316], [8.85, 0.117, 9.812], [3.056, 9.458, 10.145], [4.008, 9.13, 7.761], [3.601, 4.682, 9.41], [6.119, 5.39, 8.113], [0.86, 5.498, 9.182], [6.432, 10.168, 14.779], [4.241, -0.06, 16.66], [3.455, 10.267, 8.757], [4.375, 4.714, 11.945], [3.884, 9.188, 11.553], [6.698, 5.622, 6.562], [3.082, 10.198, 5.599], [9.554, 0.841, 11.043], [2.336, 0.606, 7.933], [6.96, 8.693, 14.359], [7.866, 4.524, 6.214], [9.213, 0.782, 13.684], [9.377, 0.523, 6.768], [7.292, 7.122, 6.206], [1.704, 3.716, 6.319], [3.676, 7.601, 5.466], [1.979, 0.696, 6.338], [5.339, 9.934, 11.335], [6.311, 6.26, 12.423], [3.804, 6.419, 7.646], [4.608, 0.813, 9.279], [2.618, 0.96, 13.158], [6.798, 5.412, 15.432], [8.884, 2.026, 6.315], [8.414, 7.812, 9.183], [9.402, 3.874, 8.225], [4.685, 5.792, 8.837], [0.396, 0.261, 6.19], [1.459, 3.588, 10.656], [1.145, 0.89, 12.562], [2.661, 4.949, 5.756], [9.754, 5.168, 9.13], [0.123, 4.007, 5.957], [0.343, 4.427, 17.328], [4.712, 3.168, 12.374], [5.683, 2.142, 11.406], [7.745, 7.254, 10.539], [7.172, 8.71, 6.638], [0.235, 4.178, 11.618], [3.268, 10.035, 12.773], [8.358, 9.813, 6.269], [4.127, 9.036, 6.145], [3.829, 6.07, 6.063], [2.122, 2.226, 5.762], [4.882, 6.281, 11.704], [5.727, 0.747, 10.458], [5.762, 9.239, 5.972], [9.313, 9.042, 9.739], [2.59, 1.363, 18.352], [7.51, 3.192, 19.032], [9.236, 2.155, 18.748], [3.994, 9.336, 22.918], [0.492, 5.455, 24.398], [2.241, 1.5, 24.021], [4.14, 8.3, 19.156], [7.489, 4.092, 22.928], [5.546, 5.606, 20.402], [2.242, 6.752, 24.026], [9.232, 5.502, 22.446], [7.494, 7.9, 24.452], [9.23, 0.252, 22.434], [0.492, 7.898, 24.448], [2.261, 9.198, 19.0], [0.491, 4.089, 22.923], [7.514, 9.663, 20.646], [4.078, 1.572, 20.392], [0.711, 1.556, 16.668], [5.744, 8.222, 22.637], [4.4, 5.242, 15.668], [2.24, 5.501, 22.442], [0.629, 6.812, 20.551], [0.37, 8.193, 19.12], [7.489, 2.647, 24.45], [7.491, 9.338, 22.918], [9.238, 2.976, 22.634], [9.358, 5.636, 20.407], [9.241, 8.222, 22.634], [0.49, 9.337, 22.919], [7.486, 0.205, 24.392], [0.695, 1.532, 20.13], [7.527, 8.577, 18.801], [0.475, 9.589, 20.795], [9.237, 1.502, 24.02], [5.74, 2.976, 22.636], [2.309, 0.312, 20.275], [5.743, 5.504, 22.444], [4.082, 9.579, 20.82], [9.458, 9.702, 18.74], [0.686, 2.68, 18.282], [7.043, 6.963, 17.347], [3.993, 0.202, 24.391], [2.243, 2.973, 22.631], [0.492, 2.645, 24.443], [9.343, 0.578, 20.236], [5.739, 0.253, 22.432], [3.992, 7.897, 24.448], [7.472, 4.542, 20.79], [2.242, 8.222, 22.634], [6.063, 7.383, 19.716], [5.743, 6.751, 24.03], [7.506, 1.725, 20.547], [4.08, 2.944, 18.898], [5.739, 1.498, 24.021], [9.344, 5.386, 15.263], [5.648, 4.313, 18.893], [0.483, 0.205, 24.39], [5.853, 0.502, 20.332], [0.4, 4.305, 20.72], [2.131, 5.416, 20.204], [7.37, 3.781, 16.976], [3.948, 4.264, 20.794], [7.518, 9.874, 17.142], [7.488, 5.455, 24.408], [9.24, 6.753, 24.03], [3.988, 2.645, 24.45], [3.992, 4.089, 22.925], [2.238, 0.25, 22.438], [1.363, 9.449, 16.401], [3.991, 5.455, 24.4], [3.731, 6.697, 20.258], [4.323, 7.566, 17.317], [10.51, 6.442, 13.96], [5.65, 9.704, 18.74], [8.671, 4.899, 18.65], [6.019, 1.688, 18.467], [6.044, 0.409, 16.77], [5.748, 3.699, 15.723], [8.335, 5.569, 16.759], [1.74, 6.511, 18.309], [4.456, 2.993, 16.827], [9.795, 9.69, 15.344], [8.199, 8.146, 15.173], [1.252, 6.22, 15.529], [9.964, 6.926, 17.389], [5.546, 7.835, 14.602], [3.979, 7.623, 12.052], [8.898, 6.458, 12.84], [5.398, 6.738, 16.071], [2.633, 1.103, 14.755], [8.889, 7.435, 19.746], [2.337, 3.884, 18.863], [5.574, 3.229, 13.764], [6.577, 1.894, 15.703], [7.076, 1.359, 13.541], [2.29, 0.448, 16.511]]}, "run_times": ["melt and quench of 2 cells with the learned potential PET-MAD, 64 runs (169 atoms): 3,051 to 6,367 s each on 4 vCPUs (AMD EPYC).", "r²SCAN relaxation, 128 runs (169 atoms): 98 to 828 s each on 16 vCPUs (AMD EPYC, Intel Xeon).", "HSE06 single point, 3 runs (169 atoms): 492 to 898 s each on 16 vCPUs (AMD EPYC, Intel Xeon)."]}